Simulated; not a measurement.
{"formula": "Rb2Th(SH)2S2", "space_group": "C2/m", "property": "relaxed structure and formation energy", "method": {"name": "r²SCAN+rVV10", "program": "our DFT code"}, "notes": ["A learned potential took the relaxation's first steps, and DFT finished it. No distortion of lower symmetry was looked for, except any that an order of spins or orbitals brings, so the crystal may be unstable against one.", "The values with spin–orbit coupling rest on a further run, with no atom moved. All the others leave it out. In our tests on ThN and ThTe, the coupling raised the formation energy by 0.01 eV per atom in our DFT code, but by 0.06 and 0.03 in VASP.", "The hull is built from a list of measured and predicted phases of these elements, in the same method. Most of those were relaxed by a learned potential and then loosely by DFT, which in a few left the potential's cell as it was.", "In our tests the cohesive energies of Th to Cm missed by up to 1 eV per atom.", "The formation energy leaves out zero-point energy, which matters with so much hydrogen.", "A label such as S1 counts that element's sites, in the structure's order.", "The formation energy is relative to bcc Rb, fcc Th, H₂ molecules and orthorhombic S₈.", "Our list of phases has no other structure of this formula, so none was compared.", "Thorium has no stable isotope, so this crystal is radioactive.", "The gap in r²SCAN+rVV10 is typically 20 to 30% too narrow, by our tests."], "values": {"formation_energy_eV_per_atom": -1.325, "energy_above_hull_meV_per_atom": 70, "cohesive_energy_eV_per_atom": 4.1, "band_gap_eV": 2.88, "gap_is_direct": true, "least_direct_gap_eV": 2.88, "density_g_per_cm3": 3.85, "volume_Å3_per_atom": 25.54, "magnetic_order": "none", "formation_energy_with_spin_orbit_eV_per_atom": -1.325, "band_gap_with_spin_orbit_eV": 2.88, "least_direct_gap_with_spin_orbit_eV": 2.88, "dimensions_of_bonding": 3, "is_polar": false, "nearest_neighbours_Å": {"H–S": 1.35, "Th–S": 2.78, "Rb–S": 3.32}, "neighbours": {"Rb": "7 S at 3.32 to 3.53 Å", "Th": "6 S (4 at 2.78 and 2 at 2.88 Å) [ThS₆ octahedron, angles 85 to 95°]", "H": "1 S at 1.35 Å, facing 2 S at 3.29 Å (S–H···S 141°, beyond van der Waals contact)", "S1": "1 H at 1.35 Å, 1 Th at 2.88 Å and 3 Rb (2 at 3.32 and 1 at 3.40 Å)", "S2": "2 Th at 2.78 Å (95° apart) and 4 Rb (2 at 3.42 and 2 at 3.53 Å)"}, "shortest_distances_of_other_pairs_Å": {"Rb–Rb": 3.91}, "lowest_mixture_of_other_formulas": [{"formula": "RbSH", "space_group": "I4/m", "share_of_atoms": 0.667, "formation_energy_eV_per_atom": -0.928, "structure_is_by_analogy": true}, {"formula": "ThS2", "space_group": "Pnma", "share_of_atoms": 0.333, "formation_energy_eV_per_atom": -2.329, "structure_is_from": "the Materials Project"}], "energy_above_that_mixture_meV_per_atom": 70}, "structure": {"cell": {"a": 15.443, "b": 4.105, "c": 7.718, "beta": 110}, "sites": [["Rb", "4i", 0.1344, 0, 0.5791], ["Th", "2a", 0, 0, 0], ["H", "4i", 0.2285, 0, 0.0546], ["S", "4i", 0.1956, 0, 0.1953], ["S", "4i", 0.4859, 0, 0.2309]], "relaxed_in": "r²SCAN+rVV10", "before_relaxation": {"source": "a calculated one from the Alexandria database", "space_group": "C2/m", "cell": {"a": 15.987, "b": 4.133, "c": 7.915, "beta": 111.51}, "sites": [["Rb", "4i", 0.1344, 0, 0.5875], ["Th", "2a", 0, 0, 0], ["H", "4i", 0.2201, 0, 0.057], ["S", "4i", 0.1927, 0, 0.1994], ["S", "4i", 0.4874, 0, 0.2249]]}}, "notes_on_the_results": {"notes": ["Through its 6 S, Th shares edges with 2 Th. That count leaves out Rb.", "No moments survive from a start with parallel spins.", "The band gap is direct, at Γ."], "on_the_method": {"known_error": "On compounds with a large volume per atom in our tests, it missed measured formation enthalpies by 0.06 eV per atom and volumes by 1.7% on average. Its competing phases and elements may have used any of our builds. Put on one zero, their energies agreed within 0.13 meV per atom in nine of ten, but about one magnetic run in fifty ended in another state."}}, "run_times": {"relaxation_and_ground_state": ["The learned potential PET-MAD, first guess at the structure, which DFT may not use (9 atoms): 13 s on 4 vCPUs (AMD EPYC).", "Our DFT code, r²SCAN+rVV10 single point, 2 runs (9 atoms): 9 s (24 k-points) and 29 s (48 k-points, spin-polarised) on 4 vCPUs (Intel Xeon).", "Our DFT code, r²SCAN+rVV10 single point (9 atoms, 200 k-points): 6 s on 16 vCPUs (Intel Xeon).", "Our DFT code, r²SCAN+rVV10 relaxation (9 atoms, 48 k-points, 7 steps): 7 s on 16 vCPUs (AMD EPYC).", "Our DFT code, r²SCAN+rVV10 single point with band energies (9 atoms, 48 k-points, bands at 88 k-points): 8 s on 16 vCPUs (Intel Xeon).", "Our DFT code, r²SCAN+rVV10 single point with band energies (9 atoms, 48 k-points, bands at 5 k-points): 15 s on 4 vCPUs (Intel Xeon).", "Our DFT code, r²SCAN+rVV10+SOC single point with band energies (9 atoms, 24 k-points, bands at 10 k-points): 7 s on 16 vCPUs (Intel Xeon).", "Together these used 12 vCPU-minutes."]}}